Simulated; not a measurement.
{"formula": "HgCr2Se4", "space_group": "Fd-3m", "property": "relaxed structure and ground state", "method": {"name": "BEEF-vdW", "program": "VASP 6.6.1", "in_general": "The crystal is relaxed with density functional theory in VASP, a plane-wave PAW code, using BEEF-vdW, a nonlocal van der Waals functional that was trained on molecules, solids and surfaces, with spin. DFT starts from a learned potential's guess (PET-MAD or PET-OMat) where that lies near the starting structure, and from the starting structure too where the guess goes far. A few collinear magnetic orders are tried wherever a moment survives, and the relaxation keeps the starting symmetry unless such an order lowers it. All this is at 0 K, for perfectly ordered crystals, without zero-point energy, spin–orbit coupling or a Hubbard U. VASP gives the energies, forces and stresses, and our own optimiser moves the atoms and the cell, with the stress corrected for the finite cutoff.", "caveats": ["The ground state's runs didn't search the filling of the open d or f shell, so a state of lower energy, perhaps with a gap, may have been missed."]}, "structure": {"origin_choice": 2, "cell": {"a": 11}, "sites": [["Hg", "8a", 0.125, 0.125, 0.125], ["Cr", "16d", 0.5, 0.5, 0.5], ["Se", "32e", 0.2666, 0.2666, 0.2666]], "relaxed_in": "BEEF-vdW", "starting_structure": "a calculated one from the Materials Project", "before_relaxation": {"space_group": "Fd-3m", "origin_choice": 2, "cell": {"a": 10.838}, "sites": [["Hg", "8a", 0.125, 0.125, 0.125], ["Cr", "16d", 0.5, 0.5, 0.5], ["Se", "32e", 0.2655, 0.2655, 0.2655]]}}, "values": {"volume_Å3_per_atom": 23.77, "density_g_per_cm3": 6.19, "formation_energy_eV_per_atom": -0.438, "band_gap_eV": 0.0, "magnetic_order": "ferromagnetic", "net_spin_moment_μB_per_formula_unit": 6.0, "largest_atomic_spin_moment_μB": 2.96}, "notes_on_the_results": {"notes": ["Relaxed HgCr₂Se₄: space group Fd-3m, 14 atoms in the primitive cell, 23.77 Å³ per atom, 6.19 g/cm³", "Neighbours: Hg has 4 Se at 2.70 Å [HgSe₄ tetrahedron]. Cr has 6 Se at 2.58 Å [CrSe₆ octahedron, angles 82 to 98°]. Se has 3 Cr at 2.58 Å and 1 Hg at 2.70 Å. The shortest Cr–Cr distance is 3.89 Å.", "Formation energy: −0.438 eV per atom, from fcc Hg (space group Fm-3m, not its usual form; BEEF-vdW hardly binds mercury, so this is a much expanded insulator, and not the metal), antiferromagnetic bcc Cr (space group Im-3m) and trigonal Se (space group P3_121).", "Magnetism: ferromagnetic, with a net moment of 6.00 μB per formula unit (μ₀M = 0.420 T). The moments within atomic spheres, whose radii are about 0.4 of each atom's shortest bond and so grow with it, are Cr 2.96, Se −0.12 μB.", "This is the lowest state found from six collinear starts. On the structure relaxed from parallel spins, rougher runs with fewer k-points give the states these energies in meV per Cr, by the share of Cr–Cr pairs that are opposed: parallel, 0; 1/4 at 3.89 Å and half at 6.74 Å, +19.0; 1/3 at 3.89 Å and 2/3 at 6.74 Å, +24; 2/3 at 3.89 Å and 1/3 at 6.74 Å, +56. With each relaxed and with the full k-points, the best other state lies 18.6 meV per Cr higher. The gap depends on that small lead: on the k-points of the final runs in BEEF-vdW, the opposed order at +18.6 meV per Cr has a gap of about 0.4 eV, where this one has none. The list leaves out further states, from +65 up.", "Band gap (BEEF-vdW): none, as the valence and conduction bands overlap, by at least 0.13 eV. The density of states at the Fermi level, averaged over about 0.1 eV, is under 0.02 per eV per atom. It is a half-metal: the majority spin has a gap of 0.27 eV, with the Fermi level 0.13 eV above the gap's lower edge."]}, "run_times": {"this_calculation": ["VASP, BEEF-vdW single point, 6 runs (14 atoms): from 56 s (16 k-points, spin-polarised, light settings) to 6.0 min (4×4×4 k-mesh, spin-polarised, light settings) on 16 vCPUs, summing to 20 min.", "VASP, BEEF-vdW single point, 4 runs (28 atoms, spin-polarised): from 3.5 min (32 k-points, light settings) to 11 min (108 k-points) on 32 vCPUs, summing to 31 min.", "The learned potential PET-OMat, finite-difference Hessian to precondition DFT's relaxation, 2 runs: 8 s (14 atoms) and 13 s (28 atoms) on 4 vCPUs (AMD EPYC).", "VASP, BEEF-vdW relaxation (14 atoms, 4×4×4 k-mesh, spin-polarised, 3 steps): 5.3 min on 16 vCPUs (AMD EPYC).", "VASP, BEEF-vdW relaxation (28 atoms, 108 k-points, spin-polarised, 3 steps): 47 min on 32 vCPUs (AMD EPYC).", "VASP, BEEF-vdW single point with band energies (14 atoms, 6×6×6 k-mesh, bands at 110 k-points, spin-polarised): 28 min on 16 vCPUs (AMD EPYC).", "Together these used 55 vCPU-hours."]}}